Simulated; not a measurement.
{"formula": "CrSeS", "space_group": "P6_3mc", "property": "magnetic ordering temperature, exchange couplings and magnons", "method": {"name": "r²SCAN linear response, with a classical Monte Carlo", "program": "The DFT code and UppASD 6.0.2", "known_error": "On insulators it came within a fifth of the measured ordering temperature for 10 of 16 in our first test, but within a quarter for only 3 of 11 in a second, where it gave 0.5 to 5 times the measured one."}, "notes": ["These values belong to the calculated collinear order, which may well not be the real one, and another order would have others.", "The spins are turned slightly, with all the electrons free to relax, and the energy is mapped on E = −Σ J e·e over pairs of unit vectors, so a positive J favours parallel spins.", "The response is on a k-mesh of 64 points, with 252 empty bands and a smearing of 0.05 eV.", "The model leaves out anisotropy, which can hold a collinear order against a small gain.", "The Curie–Weiss temperature is much rougher than an ordering temperature, and can have the wrong sign where couplings compete.", "A coupling's neighbours are the number of such pairs that an atom of its first site has, on average.", "With the same couplings, quantum spins S would have mean-field and Curie–Weiss temperatures (S + 1)/S times as large as these classical ones.", "For Cr, Mn, Fe and Ni, r²SCAN's couplings are about 1.1 to 1.7 times too strong (judging by Alaei et al., arXiv:2504.15764). Classical spins order too low, which partly hides that in the temperature.", "The remaining notes are on the crystal's structure and ground state.", "Without a U, the gap in r²SCAN+rVV10 of a compound with moments on an open d shell can be several times too narrow.", "r²SCAN+rVV10 can choose the wrong magnetic order, or give one to a crystal that really has none."], "caution": "Some of these results are doubtful; see the notes after them.", "structure": {"cell": {"a": 3.214, "c": 12.488}, "sites": [["Cr", "2a", 0, 0, 0], ["Se", "2b", "1/3", "2/3", 0.1298], ["S", "2b", "1/3", "2/3", 0.8878]], "relaxed_in": "r²SCAN+rVV10", "starting_structure": "a calculated one from the Open Quantum Materials Database"}, "values": {"neel_temperature_K": null, "mean_field_temperature_K": null, "curie_weiss_temperature_K": -1040, "model_keeps_the_order": false, "magnon_bandwidth_meV": null, "mean_spins_with_what_they_induce_μB": {"Cr": 1.48}, "chief_couplings": [{"pair": "Cr–Cr", "distance_Å": 3.21, "neighbours": 2, "spins": "opposed", "J_meV": -74.6}, {"pair": "Cr–Cr", "distance_Å": 3.21, "neighbours": 4, "spins": "half opposed", "J_meV": -22.3}, {"pair": "Cr–Cr", "distance_Å": 5.57, "neighbours": 2, "spins": "opposed", "J_meV": -16.1}, {"pair": "Cr–Cr", "distance_Å": 5.57, "neighbours": 4, "spins": "parallel", "J_meV": -1.3}, {"pair": "Cr–Cr", "distance_Å": 6.43, "neighbours": 2, "spins": "opposed", "J_meV": 13.5}, {"pair": "Cr–Cr", "distance_Å": 6.43, "neighbours": 2, "spins": "parallel", "J_meV": -3.8}, {"pair": "Cr–Cr", "distance_Å": 6.43, "neighbours": 2, "spins": "opposed", "J_meV": 1.4}, {"pair": "Cr–Cr", "distance_Å": 8.37, "neighbours": 12, "spins": "67% opposed", "J_meV": {"from": -0.5, "to": 0.1}}, {"pair": "Cr–Cr", "distance_Å": 8.5, "neighbours": 12, "spins": "33% opposed", "J_meV": {"from": -2.8, "to": 1.3}}]}, "ground_state": {"method": "r²SCAN+rVV10", "program": "dft", "energy_above_hull_meV_per_atom": 202, "magnetic_order": "antiferromagnetic", "kind_of_order_is_decided_in_this_method": false}, "notes_on_the_results": {"notes": ["In this calculation it is an insulator. That is judged on a k-mesh, between whose points so narrow a gap may close.", "All of one atom's couplings add up to: Cr +175 meV. In such a sum each counts as positive where it favours this order. The model fades them out between 7 and 14 Å, and each sum is of the faded ones, though the chief couplings are given whole. Pairs that the crystal's symmetry relates have different couplings in this order, which no Heisenberg model on a rigid lattice would give. One cause may be that the order strains the cell, so that the pairs' lengths differ from those listed by up to 0.05 Å. The couplings are therefore averaged, and then add up to: Cr +56.7 meV. In the model, parallel spins lie 162 meV per spin above this order, with the structure held.", "Cooled in UppASD, the model ends in another collinear order, 31 meV per spin below this order. That gain is 52.5% of the cooled state's energy. In that state the Cr–Cr pairs at 3.21 Å that are opposed in this order have a mean cosine of 0.00, and the Cr–Cr pairs at 3.21 Å that are parallel in this order have a mean cosine of −1.00. That is for the averaged couplings. With those that were calculated, a small turn lowers this order's energy.", "In a classical Monte Carlo (UppASD) the cooled state orders at 185 K, against 462 K in mean field. Since that state isn't the collinear order that was calculated, neither of its temperatures is given as a value. Couplings from small turns may not hold so far from the calculated order, so they suggest only that turning some spins would lower it. In one direction its order has next to no stiffness, since its layers or chains are hardly coupled or since couplings cancel, and a lone layer or chain of such spins never quite orders. So the Monte Carlo's figure is only an estimate: the temperature at which the order spreads across the finite sample that was simulated, or across one of its layers. Whether and where the real crystal orders would depend on its anisotropy and on quantum fluctuations, which are left out.", "The remaining notes are on the crystal's structure and ground state.", "The magnetic order is undecided, since the states that were compared may fill their orbitals differently.", "In its magnetic order, a distortion strains the crystal by up to 0.6%, which is averaged out in the structure that is given."]}, "run_times": {"this_property": ["r²SCAN single point (24 atoms, 48 k-points, spin-polarised, light settings): 17 s on 16 vCPUs (AMD EPYC).", "r²SCAN single point with exchange couplings (24 atoms, 64 k-points, spin-polarised): 21 min on 16 vCPUs (AMD EPYC).", "UppASD, classical Heisenberg Monte Carlo temperature scan with the model's ground state (8 spins and 800 couplings per cell, supercells of some thousands of spins): 46 s on 16 vCPUs (Intel Xeon).", "Together these used 5.8 vCPU-hours."]}}